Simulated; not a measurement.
{"series": "Monolayers with Te on the site of an anion beside Te on the site of an anion across the layer", "what_changes": "the host", "about": "These values are gathered from the members' own records, and the series may have further members that aren't given here. A pair of members is compared in the methods that have both. The methods disagree on it if two put it in opposite orders, each by more than any stated margin, and it's otherwise too close to tell if one is within that margin. Signs are counted likewise. A percentage is null where the mean size is within the margin. Agreement between methods doesn't show that they're right.", "quantities": [{"quantity": "the neutral defect's formation energy, with every element from its own phase, in eV", "methods_and_checks": ["Plane-wave DFT, of single defects or pairs in free-standing monolayers, in cells of 72 to 252 sites at Γ, with no spin–orbit coupling. Each charge's lowest shape and spin was searched for, and charged cells are corrected to a lone defect. HSE06, r²SCAN+rVV10 and rev-vdW-DF2 are relaxed on their own lattices. The screened hybrid, whose exact exchange follows the sheet's screening, is a single point on HSE06's structure. X_Y is X on a site of Y, v a vacancy, ad an adatom and i an interstitial. The levels missed their lab check, by about 15% of the gap against 12 that were measured on substrates, and ordered those no better than chance. HSE06's type of doping was right in 24 of 26 cases. No formation energy was checked against a measurement."], "members": [{"member": "Te_S–Te_S(across) in MoS₂", "HSE06": 2.12, "r²SCAN+rVV10": 2.3, "rev-vdW-DF2": 2.29}, {"member": "Te_S–Te_S(across) in WS₂", "HSE06": 2.6, "r²SCAN+rVV10": 2.8, "rev-vdW-DF2": 2.74}, {"member": "Te_Se–Te_Se(across) in WSe₂", "HSE06": 1.7, "r²SCAN+rVV10": 1.77, "rev-vdW-DF2": 1.66}, {"member": "Te_Se–Te_Se(across) in MoSe₂", "HSE06": 1.43, "r²SCAN+rVV10": 1.5, "rev-vdW-DF2": 1.41}], "agreement": {"margin": 0.1, "all methods": {"on_each_member's_sign": {"agree": 4, "disagree": 0}, "on_each_pair's_order": {"agree": 6, "disagree": 0}}, "r²SCAN+rVV10 against HSE06": {"on_each_member's_sign": {"agree": 4, "disagree": 0}, "on_each_pair's_order": {"agree": 6, "disagree": 0}, "mean_difference": 0.13, "mean_absolute_difference_as_percent_of_the_mean_size": 6.6, "mean_absolute_difference_in_changes_between_members_as_percent_of_their_mean_size": 12.7}, "rev-vdW-DF2 against HSE06": {"on_each_member's_sign": {"agree": 4, "disagree": 0}, "on_each_pair's_order": {"agree": 6, "disagree": 0}, "mean_difference": 0.0625, "mean_absolute_difference_as_percent_of_the_mean_size": 4.7, "mean_absolute_difference_in_changes_between_members_as_percent_of_their_mean_size": 20.1}}}, {"quantity": "the (0/-1) level, in eV above the middle of each method's own gap", "methods_and_checks": ["Plane-wave DFT, of single defects or pairs in free-standing monolayers, in cells of 72 to 252 sites at Γ, with no spin–orbit coupling. Each charge's lowest shape and spin was searched for, and charged cells are corrected to a lone defect. HSE06, r²SCAN+rVV10 and rev-vdW-DF2 are relaxed on their own lattices. The screened hybrid, whose exact exchange follows the sheet's screening, is a single point on HSE06's structure. X_Y is X on a site of Y, v a vacancy, ad an adatom and i an interstitial. The levels missed their lab check, by about 15% of the gap against 12 that were measured on substrates, and ordered those no better than chance. HSE06's type of doping was right in 24 of 26 cases. No formation energy was checked against a measurement."], "members": [{"member": "Te_S–Te_S(across) in MoS₂", "note": "No such level was found in or near the gap."}, {"member": "Te_S–Te_S(across) in WS₂", "note": "No such level was found in or near the gap."}, {"member": "Te_Se–Te_Se(across) in WSe₂", "note": "HSE06's gap is 2.08 eV.", "HSE06": 1.34, "screened hybrid": 1.32}, {"member": "Te_Se–Te_Se(across) in MoSe₂", "note": "HSE06's gap is 1.98 eV. In HSE06 and the screened hybrid the perfect sheet's own level for trapped electrons is deeper than this one or within 0.2 eV of it, so in this step the defect holds them little better, if at all.", "HSE06": 1.19, "screened hybrid": 1.22}], "agreement": {"margin": 0.1, "screened hybrid against HSE06": {"on_each_member's_sign": {"agree": 2, "disagree": 0}, "on_each_pair's_order": {"agree": 0, "disagree": 0, "too_close_to_tell": 1}, "mean_difference": 0.005, "mean_absolute_difference_as_percent_of_the_mean_size": 2.0, "mean_absolute_difference_in_changes_between_members_as_percent_of_their_mean_size": 33.3}}}]}